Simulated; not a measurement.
{"formula": "Li8PtO6", "space_group": "R-3", "property": "infrared spectrum", "method": {"name": "r²SCAN, from the harmonic vibrations at Γ and the Born charges", "program": "dft", "known_error": "In our tests of r²SCAN on 200 measured infrared and Raman lines of 41 crystals, half of the frequencies were within 1.6% and nine in ten within 7%, soft ones worst, but no intensity was compared with a measurement."}, "notes": ["By symmetry, the optical modes are 7Ag + 7Eg, seen in Raman spectra alone; and 7Au + 7Eu, seen in infrared spectra alone.", "Only a few kinds of bond are examined in naming a mode's motion, so it may also stretch others.", "The lines are at their harmonic, transverse frequencies. Stability away from Γ wasn't calculated. Intensities are areas, averaged over directions and for a mole of the formula as it's written. A relative one has the largest as 100, and is null where symmetry forbids the line. Brackets give the direction of the field that is absorbed. Only the main shares of the kinetic energy are given.", "The values leave out spin–orbit coupling.", "The remaining notes are on the crystal's structure and ground state.", "In our tests on compounds of Rh, Ir, Pd, Pt or Au with oxygen or a halogen, the gap in r²SCAN was typically 30 to 50% narrower than HSE06's, which may itself be too wide."], "values": {"infrared_active_lines": 14, "strongest_line_cm-1": 576, "its_intensity_km_per_mol": 4075, "total_intensity_km_per_mol": 7932, "highest_polar_longitudinal_frequency_cm-1": 770, "lines": [{"frequency_cm-1": 198, "symmetry": "Eg", "relative_intensity": null, "raman_active": true, "kinetic_energy": "Li 55%, O 45%"}, {"frequency_cm-1": 217, "symmetry": "Ag", "relative_intensity": null, "raman_active": true, "kinetic_energy": "Li 62%, O 38%"}, {"frequency_cm-1": 242, "symmetry": "Eu (⊥ c)", "relative_intensity": 13, "raman_active": false, "kinetic_energy": "Li 72%, O 19%"}, {"frequency_cm-1": 251, "symmetry": "Au (∥ c)", "relative_intensity": 13, "raman_active": false, "kinetic_energy": "Li 80%, Pt 18%"}, {"frequency_cm-1": 293, "symmetry": "Eg", "relative_intensity": null, "raman_active": true, "kinetic_energy": "O 52%, Li 48%", "motion": "stretches Li–O"}, {"frequency_cm-1": 295, "symmetry": "Eu (⊥ c)", "relative_intensity": 11, "raman_active": false, "kinetic_energy": "O 48%, Li 38%"}, {"frequency_cm-1": 333, "symmetry": "Au (∥ c)", "relative_intensity": 3, "raman_active": false, "kinetic_energy": "O 64%, Li 22%"}, {"frequency_cm-1": 339, "symmetry": "Eu (⊥ c)", "relative_intensity": 0, "raman_active": false, "kinetic_energy": "O 60%, Li 26%"}, {"frequency_cm-1": 382, "symmetry": "Au (∥ c)", "relative_intensity": 8, "raman_active": false, "kinetic_energy": "O 71%, Li 23%"}, {"frequency_cm-1": 388, "symmetry": "Ag", "relative_intensity": null, "raman_active": true, "kinetic_energy": "O 68%, Li 32%"}, {"frequency_cm-1": 395, "symmetry": "Eg", "relative_intensity": null, "raman_active": true, "kinetic_energy": "O 64%, Li 36%"}, {"frequency_cm-1": 398, "symmetry": "Eu (⊥ c)", "relative_intensity": 4, "raman_active": false, "kinetic_energy": "Li 86%", "motion": "stretches Li–O"}, {"frequency_cm-1": 422, "symmetry": "Eg", "relative_intensity": null, "raman_active": true, "kinetic_energy": "Li 79%, O 21%"}, {"frequency_cm-1": 424, "symmetry": "Ag", "relative_intensity": null, "raman_active": true, "kinetic_energy": "O 65%, Li 35%"}, {"frequency_cm-1": 462, "symmetry": "Ag", "relative_intensity": null, "raman_active": true, "kinetic_energy": "Li 75%, O 25%"}, {"frequency_cm-1": 464, "symmetry": "Au (∥ c)", "relative_intensity": 36, "raman_active": false, "kinetic_energy": "Li 59%, O 40%", "motion": "stretches Li–O"}, {"frequency_cm-1": 479, "symmetry": "Eu (⊥ c)", "relative_intensity": 0, "raman_active": false, "kinetic_energy": "O 61%, Li 38%"}, {"frequency_cm-1": 529, "symmetry": "Eg", "relative_intensity": null, "raman_active": true, "kinetic_energy": "Li 58%, O 42%", "motion": "stretches Li–O"}, {"frequency_cm-1": 533, "symmetry": "Au (∥ c)", "relative_intensity": 0, "raman_active": false, "kinetic_energy": "Li 69%, O 30%", "motion": "stretches Li–O"}, {"frequency_cm-1": 539, "symmetry": "Ag", "relative_intensity": null, "raman_active": true, "kinetic_energy": "Li 77%, O 23%"}, {"frequency_cm-1": 564, "symmetry": "Eg", "relative_intensity": null, "raman_active": true, "kinetic_energy": "Li 53%, O 47%"}, {"frequency_cm-1": 573, "symmetry": "Au (∥ c)", "relative_intensity": 4, "raman_active": false, "kinetic_energy": "Li 54%, O 43%"}, {"frequency_cm-1": 576, "symmetry": "Eu (⊥ c)", "relative_intensity": 100, "raman_active": false, "kinetic_energy": "O 54%, Li 44%", "motion": "stretches Li–O"}, {"frequency_cm-1": 616, "symmetry": "Eu (⊥ c)", "relative_intensity": 0, "raman_active": false, "kinetic_energy": "Li 79%, O 19%", "motion": "stretches Li–O"}, {"frequency_cm-1": 625, "symmetry": "Ag", "relative_intensity": null, "raman_active": true, "kinetic_energy": "Li 76%, O 24%"}, {"frequency_cm-1": 626, "symmetry": "Au (∥ c)", "relative_intensity": 2, "raman_active": false, "kinetic_energy": "Li 76%, O 22%", "motion": "stretches Li–O"}, {"frequency_cm-1": 656, "symmetry": "Ag", "relative_intensity": null, "raman_active": true, "kinetic_energy": "O 58%, Li 42%", "motion": "stretches Li–O"}, {"frequency_cm-1": 664, "symmetry": "Eg", "relative_intensity": null, "raman_active": true, "kinetic_energy": "Li 71%, O 29%", "motion": "stretches Li–O"}]}, "structure": {"cell": {"a": 5.391, "c": 14.95}, "sites": [["Li", "6c", 0, 0, 0.3424], ["Li", "18f", 0.0172, 0.3158, 0.2158], ["Pt", "3a", 0, 0, 0], ["O", "18f", 0.0122, 0.3168, 0.0803]], "relaxed_in": "r²SCAN", "starting_structure": "a calculated one from the Materials Project"}, "ground_state": {"method": "r²SCAN", "program": "dft", "energy_above_hull_meV_per_atom": 0, "magnetic_order": "none"}, "notes_on_the_results": {"notes": ["The Born charges, as means over directions and each element's atoms, are 1.04 for Li, 2.33 for Pt and −1.77 for O. A line's dipole needn't follow from the mean Born charges, since their principal values run from 0.65 to 1.33 for Li and from −2.69 to −1.25 for O."]}, "run_times": {"this_property": ["r²SCAN DFPT Γ-point phonons, permittivity and Born charges with their ground state (15 atoms, 5×5×5 k-mesh, further k-points of its own for the field's response): 21 s on 16 vCPUs (AMD EPYC)."]}}